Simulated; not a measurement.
{"formula": "C4H5N5O2", "space_group": "P2_1/c", "property": "orbital make-up of the electronic states", "method": {"name": "r²SCAN+rVV10, with Löwdin's projections of the states", "program": "our DFT code", "known_error": "In our tests on 61 crystals, our DFT code and VASP agreed within 0.05 eV on a centre and 1 point on a share nine times in ten, but another choice of orbitals often changes a share by 10 to 60% of itself, and typically moves a centre by 0.1 eV, or by 0.3 for an early metal's d and 0.7 for a metal's p."}, "notes": ["Our DFT code projects the states on free atoms' orbitals, made orthogonal by Löwdin's method, and our own script averages over energy, so counts and shares are approximate.", "A shell's centre is the mean energy of the middle 80% of its filled states, over all its element's atoms, and its marks are the means around their 10% and 90% points. Its count includes its share of the bonds, so a formally empty shell has one too.", "Energies are from the valence-band top, and states are counted down to −12 eV. A shell may have gaps between its marks, so its centre is a mean and needn't be a level. Weight in a distant band can pull a mark far out, and the centre too.", "The shares of the highest filled and the lowest empty state are means over any states that are degenerate with them. Those within 0.3 eV can differ, since a flatter band nearby can outweigh that state.", "The rest of the states lies in shells that aren't named, such as most elements' outer s, or in no orbital, as between the atoms.", "The remaining notes are on the crystal's structure and ground state.", "In a crystal of molecules, the gap in r²SCAN+rVV10 was typically 35 to 45% narrower than by G₀W₀ in our tests."], "caution": "Some of these results are doubtful; see the notes after them.", "values": {"filled_shells": {"C 2p": {"electrons_per_atom": 2.5, "centre_eV": -5.32, "lower_mark_eV": -10.9, "upper_mark_eV": -1.0}, "H 1s": {"electrons_per_atom": 0.4, "centre_eV": -6.92, "lower_mark_eV": -10.0, "upper_mark_eV": -4.1}, "O 2p": {"electrons_per_atom": 4.9, "centre_eV": -2.74, "lower_mark_eV": -7.0, "upper_mark_eV": -0.2}, "N 2p": {"electrons_per_atom": 3.5, "centre_eV": -3.89, "lower_mark_eV": -8.9, "upper_mark_eV": -0.6}}, "shares_within_0.3_eV_of_the_valence_band_top_percent": {"O 2p": 54, "N 2p": 36, "C 2p": 7, "the rest": 3}, "shares_within_0.3_eV_of_the_conduction_band_bottom_percent": {"C 2p": 45, "N 2p": 45, "O 2p": 5, "the rest": 4}, "shares_of_the_highest_filled_state_percent": {"O 2p": 50, "N 2p": 38, "C 2p": 9, "the rest": 2}, "shares_of_the_lowest_empty_state_percent": {"N 2p": 44, "C 2p": 43, "O 2p": 7, "the rest": 5}}, "structure": {"cell": {"a": 3.486, "b": 15.933, "c": 11.147, "beta": 97.9}, "sites": [["C", "4e", 0.0361, 0.188, 0.2118], ["C", "4e", 0.0554, 0.1724, 0.3366], ["C", "4e", 0.1421, 0.1354, 0.1201], ["C", "4e", 0.2153, 0.0984, 0.4055], ["H", "4e", 0.0683, 0.1458, 0.5638], ["H", "4e", 0.309, 0.6483, 0.6934], ["H", "4e", 0.3188, 0.0493, 0.5737], ["H", "4e", 0.3833, 0.0583, 0.8938], ["H", "4e", 0.4601, 0.5187, 0.7196], ["O", "4e", 0.369, 0.0419, 0.3518], ["O", "4e", 0.5698, 0.5691, 0.6889], ["N", "4e", 0.0831, 0.7399, 0.113], ["N", "4e", 0.1122, 0.7347, 0.811], ["N", "4e", 0.1754, 0.7079, 0.7038], ["N", "4e", 0.193, 0.0979, 0.5233], ["N", "4e", 0.2303, 0.0908, 0.047]], "relaxed_in": "r²SCAN+rVV10", "starting_structure": "a measured one from the Crystallography Open Database"}, "ground_state": {"method": "r²SCAN+rVV10", "program": "our DFT code", "energy_above_hull_meV_per_atom": 227, "magnetic_order": "none"}, "notes_on_the_results": {"notes": ["What a shell has below the lowest energy that is counted, as in the 2s bands of N, O and F, is left out, so its count can be short. That limit may run through a band here, so the marks and centres of C 2p may depend on it.", "The remaining notes are on the crystal's structure and ground state.", "Its volume ends 9% smaller than in the measured structure from which it began. The calculation leaves out thermal and zero-point expansion."]}, "run_times": {"this_property": ["Our DFT code, r²SCAN+rVV10 single point with density of states (64 atoms, 63 k-points, 320-point k-mesh for the density of states): 1.8 min on 16 vCPUs (AMD EPYC)."]}}